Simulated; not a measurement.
{"formula": "AuSbF6", "space_group": "Fm-3m", "property": "phonon spectrum", "method": {"name": "harmonic phonons by finite displacements in r²SCAN", "program": "Our DFT code for the forces and phonopy 4.13 for the interpolation, with our own scripts for the force constants and sums", "known_error": "In our tests of r²SCAN, 11 of 136 crystals with a measured structure had an imaginary mode, and in 7 crystals whose lowest mode was at 20i to 73i cm⁻¹, VASP's lay within 9 cm⁻¹ of it."}, "notes": ["The force constants are from frozen waves at 3 distinct wavevectors, on a superlattice that is at least 12 Å across.", "The LO–TO splitting is from Born charges and ε∞ found by perturbation theory in our DFT code with r²SCAN.", "The optical frequencies at Γ are without the shift of the longitudinal modes.", "The zone's boundary is listed only where a wave doubles the cell.", "The dispersion's lines are in the reciprocal axes of the conventional cell, and run from Γ up to the wave that doubles the primitive cell. A point with * is interpolated, which is least sure for the lowest branches, and can make a real mode imaginary. At ζ = 0 the longitudinal modes have their shift for that direction.", "A negative frequency is an imaginary one.", "The values leave out spin–orbit coupling.", "The remaining notes are on the crystal's structure and ground state.", "With spin–orbit coupling a gap in r²SCAN is usually too narrow, so it needn't be nearer the real one than the gap without."], "caution": "Some of these results are doubtful; see the notes after them.", "values": {"has_imaginary_modes": true, "most_imaginary_frequency_cm-1": -36, "most_imaginary_at": "Γ", "highest_frequency_cm-1": 649, "optical_frequencies_at_gamma_cm-1": [-36, -36, -36, 82, 82, 82, 151, 151, 151, 248, 248, 248, 254, 254, 254, 505, 505, 576, 609, 609, 609], "highest_longitudinal_frequency_at_gamma_cm-1": 645, "frequencies_at_zone_boundary_cm-1": {"X": [-36, -32, -32, 6, 6, 16, 85, 85, 90, 154, 154, 154, 244, 244, 250, 260, 260, 274, 503, 561, 580, 611, 611, 616], "L": [-32, -27, -27, 11, 11, 65, 65, 74, 74, 151, 153, 153, 246, 246, 250, 255, 255, 276, 543, 543, 572, 585, 585, 649]}, "dispersion_cm-1": {"(ζ, 0, 0)": {"ζ = 0": [-36, -36, -36, 0, 0, 0, 82, 82, 98, 151, 151, 151, 248, 248, 248, 254, 254, 273, 505, 505, 576, 609, 609, 645], "ζ = 1/4*": [-36, -35, -35, -7, -7, 30, 82, 82, 89, 151, 151, 152, 247, 247, 249, 257, 257, 272, 505, 517, 575, 609, 609, 640], "ζ = 1/2*": [-35, -32, -32, -12, -12, 56, 71, 82, 82, 152, 152, 153, 245, 245, 249, 259, 259, 272, 504, 543, 572, 610, 610, 628], "ζ = 3/4*": [-35, -32, -32, -6, -6, 37, 83, 84, 84, 154, 154, 154, 244, 244, 250, 260, 260, 274, 503, 564, 570, 611, 611, 620], "ζ = 1": [-36, -32, -32, 6, 6, 16, 85, 85, 90, 154, 154, 154, 244, 244, 250, 260, 260, 274, 503, 561, 580, 611, 611, 616]}, "(ζ, ζ, 0)": {"ζ = 0": [-36, -36, -36, 0, 0, 0, 82, 82, 98, 151, 151, 151, 248, 248, 248, 254, 254, 273, 505, 505, 576, 609, 609, 645], "ζ = 1/4*": [-35, -34, -34, -10, 17, 37, 73, 82, 90, 151, 151, 152, 246, 248, 248, 253, 259, 273, 511, 521, 574, 600, 609, 643], "ζ = 1/2*": [-33, -31, -30, -14, 24, 64, 65, 71, 84, 152, 152, 154, 245, 247, 247, 254, 265, 271, 528, 543, 571, 585, 611, 638], "ζ = 3/4*": [-33, -33, -32, 14, 17, 38, 76, 82, 88, 154, 154, 155, 244, 245, 248, 257, 266, 272, 521, 553, 568, 601, 615, 625], "ζ = 1": [-36, -32, -32, 6, 6, 16, 85, 85, 90, 154, 154, 154, 244, 244, 250, 260, 260, 274, 503, 561, 580, 611, 611, 616]}, "(ζ, ζ, ζ)": {"ζ = 0": [-36, -36, -36, 0, 0, 0, 82, 82, 98, 151, 151, 151, 248, 248, 248, 254, 254, 273, 505, 505, 576, 609, 609, 645], "ζ = 1/8*": [-35, -35, -35, 8, 8, 22, 79, 79, 96, 151, 152, 152, 248, 248, 249, 255, 255, 273, 509, 509, 575, 606, 606, 645], "ζ = 1/4*": [-34, -34, -34, 15, 15, 43, 73, 73, 92, 151, 152, 152, 247, 247, 249, 255, 255, 274, 521, 521, 574, 600, 600, 647], "ζ = 3/8*": [-33, -30, -30, 15, 15, 60, 68, 68, 84, 151, 153, 153, 246, 246, 250, 255, 255, 275, 535, 535, 572, 591, 591, 648], "ζ = 1/2": [-32, -27, -27, 11, 11, 65, 65, 74, 74, 151, 153, 153, 246, 246, 250, 255, 255, 276, 543, 543, 572, 585, 585, 649]}}, "density_of_states": {"bin_width_cm-1": 40, "percent_of_modes": [7, 10, 6, 12, 0, 0, 25, 0, 0, 0, 0, 0, 2, 6, 8, 8, 1], "percent_imaginary": 14.4}, "mean_frequency_cm-1": null, "zero_point_energy_meV_per_atom": null, "vibrational_entropy_J_per_K_mol_atoms": null, "isochoric_heat_capacity_J_per_K_mol_atoms": null}, "structure": {"cell": {"a": 8.735}, "sites": [["Au", "4a", 0, 0, 0], ["Sb", "4b", 0.5, 0.5, 0.5], ["F", "24e", 0.2821, 0, 0]], "relaxed_in": "r²SCAN", "starting_structure": "a calculated one from the Alexandria database"}, "ground_state": {"method": "r²SCAN", "program": "our DFT code", "energy_above_hull_meV_per_atom": 83, "magnetic_order": "none"}, "notes_on_the_results": {"notes": ["There are imaginary modes at 3 of the 3 wavevectors that were calculated. The lowest calculated mode is 36i cm⁻¹ at Γ. It has 100% of its kinetic energy on F. F moves furthest. So the crystal would distort at 0 K, unless zero-point motion prevents it. Heat can make such a structure stable, which harmonic phonons can't show.", "The sums over the modes don't count as values, since they need every mode to be real. With every imaginary mode, which is 14.4% of all, taken as a real one of the same size, the sums over the zone give a mean frequency of 245 cm⁻¹, a zero-point energy of 45.5 meV per atom, and at 298 K an entropy of 36.7 and a heat capacity of 21.2 J/(K·mol of atoms). The lowest gap in the spectrum runs from 98 to 151 cm⁻¹.", "The remaining notes are on the crystal's structure and ground state.", "In our tests on compounds of Rh, Ir, Pd, Pt or Au with oxygen or a halogen, so narrow a gap in r²SCAN was typically 45 to 65% narrower than HSE06's, which may itself be too wide."]}, "run_times": {"this_property": ["Our DFT code, r²SCAN single point (8 atoms, 8×8×8 k-mesh): 9 s on 4 vCPUs (AMD EPYC).", "Our DFT code, r²SCAN single point, 11 runs: from 14 s (8 atoms, 8×8×8 k-mesh) to 32 s (16 atoms, 256 k-points) on 16 vCPUs (AMD EPYC), summing to 4.5 min.", "Our DFT code, r²SCAN DFPT permittivity and Born charges with their ground state (8 atoms, 6×6×6 k-mesh, further k-points of its own for the field's response): 18 s on 16 vCPUs (AMD EPYC).", "phonopy, phonon spectrum and thermal properties from given force constants (8 atoms): 3 s on 4 vCPUs (AMD EPYC).", "phonopy, phonon density of states from given force constants (8 atoms): 2 s on 4 vCPUs (AMD EPYC).", "phonopy, phonon dispersion from given force constants (8 atoms): 2 s on 4 vCPUs (AMD EPYC).", "Together these used 79 vCPU-minutes."]}}